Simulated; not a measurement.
{"formula": "Na3Ca2MoO6", "space_group": "C2/m", "property": "refractive index and optical absorption", "method": {"name": "r²SCAN+U by independent particles, moved to HSE06's gap, without excitons, local fields, phonons or spin–orbit coupling", "program": "dft", "known_error": "We have no test on magnets, and in our tests on 54 other crystals with direct gaps over 1.2 eV, it missed the refractive index measured below the gap by 3% on average."}, "notes": ["In a magnet one shift for all transitions is crude, and those within an ion's own shell, which colour many such crystals, are missing.", "The onsets share the error of HSE06's gap. In our one test on a magnet of a 4d or 5d metal HSE06's gap was about 2 eV wider than the measured one, and in 44 magnetic insulators of 3d metals it missed by 0.7 eV on average.", "The remaining notes are on the crystal's structure and ground state.", "The gap in r²SCAN+U may be too narrow, but a U on Mo or W can also open a gap in a crystal that is really a metal.", "r²SCAN+U can choose the wrong magnetic order, or give one to a crystal that really has none.", "A U can give moments to a compound with one d electron that really has none, as it does the metal SrVO₃, and VO₂, whose ions really pair."], "caution": "Some of these results are doubtful; see the notes after them.", "values": {"refractive_index_at_long_wavelengths": 1.96, "electronic_permittivity": 3.83, "refractive_index_at_589_nm": 2.13, "refractive_index_at_589_nm_by_polarisation": {"nearly perpendicular to the ab plane": 1.97, "at 10° from a": 2.18, "along b": 2.23}, "birefringence_at_long_wavelengths": 0.116, "birefringence_at_589_nm": 0.259, "abbe_number": null, "onset_of_direct_absorption_at_1_per_μm_eV": 2.1, "onset_above_band_gap_eV": 0.03, "onset_of_direct_absorption_at_10_per_μm_eV": 4.06, "direct_absorption_at_589_nm_per_μm": 1.4, "efficiency_of_an_ideal_solar_cell_0.5_μm_thick_by_direct_absorption_percent": 6.4}, "structure": {"cell": {"a": 5.689, "b": 9.881, "c": 5.72, "beta": 109.45}, "sites": [["Na", "2a", 0, 0, 0], ["Na", "4g", 0, 0.3333, 0], ["Ca", "4h", 0, 0.1698, 0.5], ["Mo", "2d", 0, 0.5, 0.5], ["O", "4i", 0.2864, 0, 0.7], ["O", "8j", 0.2216, 0.3519, 0.7167]], "relaxed_in": "r²SCAN+U (U = 2.7 eV on Mo)", "starting_structure": "a calculated one from the Alexandria database"}, "ground_state": {"method": "r²SCAN+U", "program": "dft", "energy_above_hull_meV_per_atom": 2, "magnetic_order": "antiferromagnetic"}, "notes_on_the_results": {"notes": ["Every transition is moved up by 0.45 eV, which makes the least direct gap 2.09 eV, as in HSE06. The band gap in HSE06 is 2.06 eV, and without phonons nothing is absorbed between the two.", "The transition across r²SCAN+U's least direct gap is forbidden or nearly so: its Kane energy 2|p|²/m is under 0.01 eV. No transition at that point up to 3.0 eV higher has a mean Kane energy of 1 eV.", "Some polarisation reaches 1 per μm at 2.09 eV, but from 2.31 to 3.31 eV none does, and only at 3.95 eV do they all. The first polarisation lies along b and the last at 32° from a, 90° apart. In between, the strongest absorption falls back to 0.00 per μm, at 2.45 eV.", "Up to 9 eV, the mean ε₂, smoothed by 0.1 eV, has 5 peaks, of which the lowest in energy and the most prominent are 0.18 at 3.4 eV, 3.9 at 4.8 eV, 3.5 at 5.4 eV and 3.8 at 7.8 eV.", "Light of 589 nm lies above the direct gap, so the index there is the real part of a complex one, which we haven't tested and which can change fast with the wavelength. The mean index rises by 0.0119 from 656 to 486 nm, for an Abbe number of 94.6, which doesn't count, since the crystal absorbs at or near those wavelengths.", "Sunlight (AM1.5G) offers 13.2 mA/cm² above the band gap of 2.06 eV, of which a film 500 nm thick on a mirror, with no reflection at its front, absorbs 4.0. With only the radiative loss of a perfect absorber with that gap, a film's efficiency would be 6.4%.", "A weaker band lies below the main absorption, and the onset at 1 per μm may be either's.", "HSE06 can hold up moments and open a false gap in a compound of a 4d or 5d metal that is really a metal, as many ruthenates and molybdates are."]}, "run_times": {"this_property": ["HSE06 single point with band energies, 2 runs (24 atoms, 30 k-points, bands at 8 k-points, spin-polarised): 66 to 74 s each on 16 vCPUs (AMD EPYC).", "PBEsol+U single point, 2 runs (24 atoms, 12 k-points, spin-polarised): 8 to 10 s each on 4 vCPUs (AMD EPYC).", "PBEsol+U search for the lowest filling of the orbitals (24 atoms, 12 k-points, spin-polarised, light settings): 80 s on 4 vCPUs (AMD EPYC).", "r²SCAN+U single point with independent-particle optics (24 atoms, 147 k-points, 195 bands, k·p interpolation between the k-points, spin-polarised): 92 s on 16 vCPUs (AMD EPYC).", "r²SCAN+U single point with independent-particle optics (24 atoms, 147 k-points, 1 k-point for the optics, 64 empty bands, spin-polarised): 56 s on 16 vCPUs (AMD EPYC).", "Together these used 83 vCPU-minutes."]}}